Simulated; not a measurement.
{"formula": "Ag3PuCl2F6", "space_group": "C2/m", "property": "magnetic ordering temperature, exchange couplings and magnons", "method": {"name": "r²SCAN linear response, with a classical Monte Carlo", "program": "The DFT code and UppASD 6.0.2", "known_error": "Our tests had too few crystals with such spins to give its error, but a weak ferromagnet's temperature can be over ten times too high."}, "notes": ["These values belong to the calculated collinear order, which may well not be the real one, and another order would have others.", "The spins are turned slightly, with all the electrons free to relax, and the energy is mapped on E = −Σ J e·e over pairs of unit vectors, so a positive J favours parallel spins.", "The response is on a k-mesh of 384 points, with 132 empty bands and a smearing of 0.1 eV.", "The response leaves out the U with which the crystal was relaxed.", "The Curie–Weiss temperature is much rougher than an ordering temperature, and can have the wrong sign where couplings compete.", "The remaining notes are on the crystal's structure and ground state.", "The ground state's two gaps alone don't show whether spin–orbit coupling has inverted the bands.", "r²SCAN+U can choose the wrong magnetic order, or give one to a crystal that really has none."], "caution": "Some of these results are doubtful; see the notes after them.", "structure": {"cell": {"a": 13.687, "b": 7.112, "c": 4.723, "beta": 91.61}, "sites": [["Ag", "2a", 0, 0, 0], ["Ag", "4f", 0.25, 0.25, 0.5], ["Pu", "2d", 0, 0.5, 0.5], ["Cl", "4i", 0.1768, 0, 0.2028], ["F", "4i", 0.3735, 0, 0.7313], ["F", "8j", 0.0614, 0.2863, 0.7484]], "relaxed_in": "r²SCAN+U (U = 1 eV on Pu)", "starting_structure": "a calculated one from the Alexandria database"}, "values": {"curie_temperature_K": null}, "ground_state": {"method": "r²SCAN+U", "program": "dft", "energy_above_hull_meV_per_atom": 103, "magnetic_order": "ferromagnetic", "kind_of_order_is_decided_in_this_method": false}, "notes_on_the_results": {"notes": ["Because of the f moments of Pu, none of the figures below is given as a value.", "An oxide or a halide without a gap is often a false metal, whose couplings can be far from the real crystal's.", "In this calculation it is a metal. Its spins are Pu 3.15 μB, with what they induce around them. Spin–orbit coupling is left out, and the functional describes the f moments of Pu badly, so what follows may be far from the truth.", "The chief couplings in meV, each with the first atom's number of such neighbours: Pu–Pu +0.17 (2 at 4.72 Å), +0.07 (2 at 7.11 Å), +0.03 (4 at 8.54 Å).", "All of one atom's couplings add up to: Pu +0.62 meV. The model fades them out between 7 and 14 Å, and each sum is of the faded ones, though the chief couplings are given whole.", "In the model this order is stable against every small turn, so no spiral, canting or other order lies lower.", "In a classical Monte Carlo (UppASD) it orders at 1.4 K, against 2.4 K in mean field. The Curie–Weiss temperature is +2.4 K.", "Magnons, by UppASD's linear spin-wave theory without anisotropy: their band is 0.63 meV wide, and the stiffness D of ħω = Dq² is 1.5 meV Å², the geometric mean of three principal values that run from 0.22 to 4.3. That is an exchange stiffness A of 0.01 pJ/m. The higher magnons would be broadened by the electrons' spin flips.", "The remaining notes are on the crystal's structure and ground state.", "The ground state's moments on plutonium are the spins alone, without the orbital moments that spin–orbit coupling brings. The real moments on plutonium, and their order, may be quite different, or they may vanish.", "The magnetic order is undecided, since the lowest states are too close to rank with confidence.", "The crystal comes out as a metal with its U, which suits insulators: a U favours moments, and an order of charges or orbitals that would open a gap can be missed."]}, "run_times": {"this_property": ["r²SCAN single point (12 atoms, 64 k-points, spin-polarised, light settings): 41 s on 4 vCPUs (Intel Xeon).", "r²SCAN single point with exchange couplings (12 atoms, 384 k-points, spin-polarised): 20 min on 16 vCPUs (Intel Xeon).", "UppASD, classical Heisenberg Monte Carlo temperature scan with the model's ground state and spin waves (1 spin and 24 couplings per cell, supercells of some thousands of spins): 24 s on 16 vCPUs (AMD EPYC).", "Together these used 5.6 vCPU-hours."]}}